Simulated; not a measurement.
{"formula": "LaCoP2", "space_group": "P4/nmm", "property": "Bader charges", "method": {"name": "r²SCAN, with Bader's analysis of the density", "program": "our DFT code", "known_error": "In our tests on over 100 crystals, our DFT code's and VASP's mean charges of an element differed by 0.01 e in the median, and by about 0.3 e at most, in perchlorates, where our DFT code's match a calculation with all the electrons."}, "notes": ["Sites are numbered by element in the order of the structure's list, and are given only where an element's atoms differ by 0.05 e or more.", "A Bader charge is not an oxidation state: in a salt it's usually smaller, and in an alloy it also counts how the atoms share the space.", "Our own script averages the atoms' charges, and gives any maximum of the density on a bond between two like atoms of a non-metal or metalloid to those atoms.", "Electrons between the atoms, as in an electride, count as an atom's unless the density has a maximum there.", "The remaining notes are on the crystal's structure and ground state.", "r²SCAN puts the magnetic metals Cr, Fe and Co too low in energy beside many of their compounds, so one that has been made can seem unstable, most of all where that element is among its competing phases.", "r²SCAN can give a metal moments that are too large, or that the real one lacks, and can choose the wrong order."], "caution": "The crystal's structure or ground state is in some doubt; see the notes after the results.", "values": {"mean_charges_e": {"La": 1.54, "Co": 0.08, "P": -0.81}, "charges_of_unlike_sites_e": {"P1": -0.67, "P2": -0.95}, "mean_basin_volumes_Å3": {"La": 20.9, "Co": 11.3, "P": 20.2}}, "structure": {"origin_choice": 2, "cell": {"a": 3.759, "c": 10.263}, "sites": [["La", "2c", 0.25, 0.25, 0.2664], ["Co", "2a", 0.75, 0.25, 0], ["P", "2b", 0.75, 0.25, 0.5], ["P", "2c", 0.25, 0.25, 0.8863]], "relaxed_in": "r²SCAN", "starting_structure": "a guess, made by putting other elements into a known structure and scaling its cell"}, "ground_state": {"method": "r²SCAN", "program": "our DFT code", "energy_above_hull_meV_per_atom": 132, "magnetic_order": "antiferromagnetic", "kind_of_order_is_decided_in_this_method": false}, "notes_on_the_results": {"notes": ["The remaining notes are on the crystal's structure and ground state.", "The magnetic order is undecided, since the lowest states are too close to rank with confidence."]}, "run_times": {"this_property": ["Our DFT code, r²SCAN single point with Bader charges (32 atoms, 196 k-points, spin-polarised): 2.3 min on 16 vCPUs (Intel Xeon)."]}}